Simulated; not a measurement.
{"what": "the Ga 2p, Al 2p and N 1s XPS lines at a defect", "defect": "a vacancy of N", "place": "4.1 Å into the Al₀.₂₅Ga₀.₇₅N from interface 2, the N face, (000-1), of GaN against Al₀.₂₅Ga₀.₇₅N", "stack": "Al₀.₂₅Ga₀.₇₅N on GaN(0001)", "series": ["XPS lines: the N vacancy in a stack of Al₀.₂₅Ga₀.₇₅N on GaN(0001), by its depth at interface 2, the N face, (000-1), of GaN against Al₀.₂₅Ga₀.₇₅N"], "model": "The clean cell has 320 atoms and is 12.7 × 11.0 Å in the plane. It repeats 13 Å of GaN and 13 Å of Al₀.₂₅Ga₀.₇₅N, with no vacuum. The cell is a coherent (0001) superlattice of 13 Å of GaN and 13 Å of Al₀.₂₅Ga₀.₇₅N, with GaN's r²SCAN lattice constant in the plane (a = 3.184 Å). The Al₀.₂₅Ga₀.₇₅N is stretched by 0.7%. An alloy is ordered, so that each site's four neighbours have their sublattice's mean composition, and its band edges differ somewhat from a random one's. The stack has no carriers to screen its interfaces' polarisation charges, so each layer has a field, and there is no electron gas. It was built from the ideal lattices, and r²SCAN relaxed its atoms and its period.", "method": "XPS binding energies by ΔSCF in VASP 6.6.1, with plane waves to 420 eV and PAW potentials, in the screened hybrid HSE06, the meta-GGA r²SCAN and the GGA PBEsol, each self-consistent. A binding energy is the total energy with one core electron taken from one atom, less the ground state's, with the atoms held. The valence electrons relax about the hole. The hole is spherical and has no spin, and the other core electrons are frozen, so there are no multiplets, spin–orbit splittings, satellites or widths. The structures were relaxed beforehand in our DFT code's HSE06. The runs have the one k-point (¼, ¼, ¼). The electron leaves the cell, and the hole's periodic images are removed by this study's own solution of Komsa and Pasquarello's model, with the layers' calculated optical permittivities. That leaves a lone hole at its nearest interface, with the thick layer on each side going on for ever, and with any layer of under 8.5 Å between them as it is. No layer has free carriers. The defect has the lowest form that a search found near its site, from starts that were built by rule or proposed by learned potentials. It's named as it was built, and its bonds show what it became. Only a few of the added and near atoms have a hole. Most near ones were picked for a bond to an added atom or for the largest change of their potential in our DFT code, so they aren't typical. Each charge has the spin that a search for lower electronic states found in our DFT code, and keeps it with the hole. Of the charges that stayed at the defect, those given are up to three that HSE06 has lowest as the Fermi level crosses the gap of GaN, with the one at its top, and the neutral one of a bare O vacancy. None under −4 was tried, and those over +4 only for some impurities and added protons. The defect's own images are removed by that model too, with static permittivities, and its cell is lined up with the clean stack at the far atoms. The PAW files are Al_GW, Ga_d and N. VASP's warning from BRMIX comes once, as a charged cell's run starts from neutral atoms' densities, and is harmless there. Where mixing didn't settle, a run went on by direct minimisation, and any error from FEXCP is that first try's.", "known_errors": "Against measurements, this study's HSE06 values (r²SCAN's at metals) were off on average by 0.32 eV (28.4%) in 55 shifts of atoms at interfaces or defects (with the right sign in 50 of the 51 of 0.3 eV or more), 0.33 eV (12.1%) in 16 shifts between layers (with the right sign in 16 of the 16 of 0.3 eV or more) and 0.42 eV (42% of a typical shift of 1 eV) in 38 lines counted from another element's or from a metal's Fermi level. Our marks are 25% with nine right signs in ten for each of the first two groups, and 0.5 eV for the third. By those, the first misses. Without GeO₂'s values, whose miss led us to change Ge's PAW file, the first group was 0.29 eV (26.6%) off, and the first misses. 49 more measured values have no calculated one. A measured peak's assignment to a bonding is itself often inferred, and some were measured on another shell, as Ga's and Ge's 3d. Of the shifts in the first two groups, Ga's 6 were 0.39 eV (55%) off, too small. As a test of the frozen core, HSE06's shifts between gas molecules were set against all-electron ΔSCF in PySCF: Ga 2p was, on average over 2 shifts, 0.08 eV (5%) too large; Al 2p was, on average over 2 shifts, 0.15 eV (12%) off; N 1s was, on average over 5 shifts, 0.07 eV (2%) off. In r²SCAN, a cell of twice the area moved six shifts in three clean stacks by up to 0.04 eV (4% of a shift of 1 eV), and a 4 × 4 mesh of k-points by up to 0.01. A shift between two layers includes this model's interface dipole. Its error can only be judged from the band offsets, which have the functional's own error too. Over this study's defects the size checks average 0.02, 0.03 and 0.07 eV at charges 0, ±1 and ±2 (about 9, 3 and 6% of the initial-state changes), though far-reaching forms have none. At ±3 and ±4, where few have one, the correction for the defect's images averages 0.4 eV (25%). No higher charge has one, so those are the least sure. ", "notes": ["In HSE06, r²SCAN and PBEsol the hole on Al274 in charge 0 moves the unpaired electrons among the defect's atoms, which is counted in its screening, though sudden photoemission need not do that.", "An unpaired electron splits the lines of the atoms that it lies on, and the values are of the mean.", "No value is given where the hole pulls an empty level under the filled ones, and draws electrons into it, which sudden photoemission need not do. That is so in r²SCAN and PBEsol for Ga278 in charge +3.", "A hole and its periodic images can pull an empty level under the filled ones, and the lowest state then has electrons in that level, which sudden photoemission need not put there. Where that happened or was likely, or the run didn't settle, the value is instead that of the state which direct minimisation reaches from the ground state's orbitals, with no empty bands, of which VASP warns. That is so in r²SCAN and PBEsol for Al274 in charge +3."], "conventions": "A shift is positive where the binding energy is higher, and counts from a layer's mean line in the clean stack: Ga 2p and N 1s from that of the GaN and Al 2p from that of the Al₀.₂₅Ga₀.₇₅N. A mean line is that of the layer's regular inner atoms, with their mean initial state and the mean screening of up to three of them. A shift's initial-state part is that of the core's Kohn–Sham level in the ground state, and its final-state part is the rest, which comes from how the hole is screened. Each binding energy is calculated as a difference from the same line in a gas, and put on an absolute scale by the measured Al 2p at 79.33 eV in Al(C₅H₇O₂)₃ (as given in Schaaf, Lawrence Berkeley Laboratory preprint LBL-4176, 1975, on an old scale that is probably about 0.2 eV low) and N 1s at 405.56 eV in NH₃ (as given in Huang, J. Chem. Theory Comput., 20, 7990, 2024). A shift uses no measured value. The valence edge of GaN is its bulk's, at the layer's middle in the clean stack, in each functional's own bands, and a crystal's includes spin–orbit coupling. Its distance from this cell's last filled level is our DFT code's, with r²SCAN's for PBEsol. A measurement from the Fermi level is higher by that level's height over the edge. An IAO charge is an atom's charge in our DFT code's intrinsic atomic orbitals, in HSE06, without the hole. Atoms keep their numbers in the clean stack. A depth counts from the plane that divides two layers, which an interface's own atoms can lie on either side of. Interface 1 is the Ga face, (0001), of GaN under Al₀.₂₅Ga₀.₇₅N. Interface 2 is the N face, (000-1), of GaN against Al₀.₂₅Ga₀.₇₅N. Added atoms follow the last. A change is an atom's binding energy with the defect, less its own in the clean stack. Places in Å count from the defect's centre, with z across the layers. A size check is what a cell of twice the area, relaxed again, would add to a line's initial-state part, going by the potential at that atom in our DFT code's HSE06. The values don't include it.", "mean_lines_of_the_clean_stack": [{"line": "Ga 2p", "layer": "GaN", "inner_atoms": 48, "of_which_a_hole_counts_in_the_mean": 1, "shift_eV": "the zero", "Ga 2p binding energy from the valence edge of GaN, less that of gaseous GaCl₃ from the vacuum, eV": {"HSE06": -11.14, "r²SCAN": -10.56, "PBEsol": -10.24}, "standard_deviation_of_their_initial_state_shifts_in_PBEsol_eV": 0.02, "slope_of_the_layer's_initial_state_shifts_along_z_in_PBEsol_eV_per_nm": 0.08, "part of the line that is screening by the other layers, in the continuum model, eV": 0.0}, {"line": "N 1s", "layer": "GaN", "inner_atoms": 48, "of_which_a_hole_counts_in_the_mean": 1, "shift_eV": "the zero", "N 1s binding energy from the valence edge of GaN, eV": {"HSE06": 395.25, "r²SCAN": 395.71, "PBEsol": 396.17}, "standard_deviation_of_their_initial_state_shifts_in_PBEsol_eV": 0.02, "slope_of_the_layer's_initial_state_shifts_along_z_in_PBEsol_eV_per_nm": 0.08, "part of the line that is screening by the other layers, in the continuum model, eV": 0.0}, {"line": "Al 2p", "layer": "Al₀.₂₅Ga₀.₇₅N", "inner_atoms": 12, "of_which_a_hole_counts_in_the_mean": 1, "shift_eV": "the zero", "Al 2p binding energy from the valence edge of GaN, eV": {"HSE06": 71.57, "r²SCAN": 72.12, "PBEsol": 72.41}, "standard_deviation_of_their_initial_state_shifts_in_PBEsol_eV": 0.02, "slope_of_the_layer's_initial_state_shifts_along_z_in_PBEsol_eV_per_nm": -0.09, "part of the line that is screening by the other layers, in the continuum model, eV": 0.0}, {"line": "Ga 2p", "layer": "Al₀.₂₅Ga₀.₇₅N", "inner_atoms": 36, "of_which_a_hole_counts_in_the_mean": 1, "shift_eV": {"HSE06": 0.1, "r²SCAN": 0.1, "PBEsol": 0.1}, "Ga 2p binding energy from the valence edge of GaN, less that of gaseous GaCl₃ from the vacuum, eV": {"HSE06": -11.04, "r²SCAN": -10.46, "PBEsol": -10.14}, "standard_deviation_of_their_initial_state_shifts_in_PBEsol_eV": 0.02, "slope_of_the_layer's_initial_state_shifts_along_z_in_PBEsol_eV_per_nm": -0.09, "part of the line that is screening by the other layers, in the continuum model, eV": 0.0}, {"line": "N 1s", "layer": "Al₀.₂₅Ga₀.₇₅N", "inner_atoms": 48, "of_which_a_hole_counts_in_the_mean": 1, "shift_eV": {"HSE06": -0.06, "r²SCAN": -0.05, "PBEsol": -0.06}, "N 1s binding energy from the valence edge of GaN, eV": {"HSE06": 395.19, "r²SCAN": 395.66, "PBEsol": 396.1}, "standard_deviation_of_their_initial_state_shifts_in_PBEsol_eV": 0.03, "slope_of_the_layer's_initial_state_shifts_along_z_in_PBEsol_eV_per_nm": -0.09, "part of the line that is screening by the other layers, in the continuum model, eV": 0.0}], "the_same_atoms_in_the_clean_stack": [{"atom": "Ga278", "place": "3.5 Å into the Al₀.₂₅Ga₀.₇₅N from interface 2", "bonds_angstrom": {"N258": 1.949, "N266": 1.956, "N272": 1.957, "N294": 1.957}, "iao_charge": 0.85, "Ga 2p shift, eV": {"HSE06": 0.07, "r²SCAN": 0.08, "PBEsol": 0.07}, "parts_of_PBEsol's_shift_eV": {"initial_state": 0.03, "final_state": 0.04}}, {"atom": "Al274", "place": "3.5 Å into the Al₀.₂₅Ga₀.₇₅N from interface 2", "bonds_angstrom": {"N290": 1.894, "N262": 1.899, "N270": 1.899, "N266": 1.899}, "iao_charge": 1.08, "Al 2p shift, eV": {"HSE06": -0.02, "r²SCAN": -0.02, "PBEsol": -0.02}, "parts_of_PBEsol's_shift_eV": {"initial_state": -0.02, "final_state": 0.0}}, {"atom": "N263", "place": "4.1 Å into the Al₀.₂₅Ga₀.₇₅N from interface 2", "bonds_angstrom": {"Al275": 1.9, "Ga283": 1.956, "Ga285": 1.957, "Ga247": 1.959}, "iao_charge": -0.91, "N 1s shift, eV": {"HSE06": -0.06, "r²SCAN": -0.05, "PBEsol": -0.07}, "parts_of_PBEsol's_shift_eV": {"initial_state": -0.2, "final_state": 0.13}}], "with_the_defect": [{"charge": "+3", "net_spin_moment_mu_B": 0, "Fermi levels at which our DFT code's HSE06 has it lowest of the charges that stayed at the defect, in eV over the valence edge of GaN where that layer comes nearest, in a gap of 3.21 eV": [0.0, 0.41], "place": "4.1 Å into the Al₀.₂₅Ga₀.₇₅N from interface 2", "atoms_with_a_hole": [{"atom": "Ga278", "which": "2.4 Å from the defect's centre", "place": "3.4 Å into the Al₀.₂₅Ga₀.₇₅N from interface 2", "bonds_angstrom": {"N258": 1.862, "N272": 1.869, "N294": 1.869}, "bond_angles_degrees": [118, 118, 119], "iao_charge": 0.89, "Ga 2p shift, eV": {"HSE06": 2.03}, "change_eV": {"HSE06": 1.96}, "size_check_eV": 0.01}, {"atom": "Al274", "which": "2.4 Å from the defect's centre", "place": "3.4 Å into the Al₀.₂₅Ga₀.₇₅N from interface 2", "bonds_angstrom": {"N290": 1.809, "N270": 1.814, "N262": 1.814}, "bond_angles_degrees": [118, 118, 121], "iao_charge": 1.12, "Al 2p shift, eV": {"HSE06": 1.8, "r²SCAN": 1.65, "PBEsol": 1.57}, "parts_of_PBEsol's_shift_eV": {"initial_state": 1.67, "final_state": -0.1}, "change_eV": {"HSE06": 1.82, "r²SCAN": 1.67, "PBEsol": 1.59}, "parts_of_PBEsol's_change_eV": {"initial_state": 1.69, "final_state": -0.1}, "size_check_eV": 0.03}, {"atom": "N263", "which": "3.3 Å from the defect's centre", "place": "4.2 Å into the Al₀.₂₅Ga₀.₇₅N from interface 2", "bonds_angstrom": {"Ga285": 1.869, "Al275": 1.944, "Ga283": 1.967, "Ga247": 1.98}, "iao_charge": -0.89, "N 1s shift, eV": {"HSE06": 1.3, "r²SCAN": 1.24, "PBEsol": 1.12}, "parts_of_PBEsol's_shift_eV": {"initial_state": 1.13, "final_state": -0.01}, "change_eV": {"HSE06": 1.36, "r²SCAN": 1.29, "PBEsol": 1.19}, "parts_of_PBEsol's_change_eV": {"initial_state": 1.33, "final_state": -0.14}, "size_check_eV": 0.02}], "near_atoms_angstrom": {"Al274": [0.0, 2.26, 0.75], "Ga285": [-1.96, -1.16, 0.73], "Ga278": [1.96, -1.16, 0.73], "Ga250": [0.0, -0.04, -2.55], "N290": [0.0, 1.81, 2.5], "N262": [1.58, 2.72, -0.02], "N270": [-1.58, 2.72, -0.02], "Ga314": [0.0, -0.03, 3.17], "N294": [1.63, -0.94, 2.56], "N301": [-1.63, -0.94, 2.56], "N257": [-3.19, -0.02, -0.09], "N258": [3.19, -0.02, -0.09], "N230": [1.64, -0.95, -2.58], "N237": [-1.64, -0.95, -2.58], "N226": [0.0, 1.83, -2.65], "N272": [1.63, -2.84, -0.02], "N263": [-1.63, -2.84, -0.02]}, "PBEsol's initial-state changes of the near atoms' lines, with no hole, eV": {"Al274 2p": 1.69, "Ga285 2p": 1.95, "Ga278 2p": 1.95, "Ga250 2p": 1.71, "N290 1s": 1.25, "N262 1s": 1.16, "N270 1s": 1.16, "Ga314 2p": 1.17, "N294 1s": 1.41, "N301 1s": 1.41, "N257 1s": 1.32, "N258 1s": 1.33, "N230 1s": 1.18, "N237 1s": 1.18, "N226 1s": 1.2, "N272 1s": 1.33, "N263 1s": 1.33}}, {"charge": "+1", "net_spin_moment_mu_B": 0, "Fermi levels at which our DFT code's HSE06 has it lowest of the charges that stayed at the defect, in eV over the valence edge of GaN where that layer comes nearest, in a gap of 3.21 eV": [0.42, 3.08], "place": "4.1 Å into the Al₀.₂₅Ga₀.₇₅N from interface 2", "atoms_with_a_hole": [{"atom": "Ga278", "which": "2.0 Å from the defect's centre", "place": "3.5 Å into the Al₀.₂₅Ga₀.₇₅N from interface 2", "bonds_angstrom": {"N258": 1.935, "N272": 1.937, "N294": 1.941}, "bond_angles_degrees": [109, 110, 111], "iao_charge": 0.68, "Ga 2p shift, eV": {"HSE06": 0.64, "r²SCAN": 0.57, "PBEsol": 0.54}, "parts_of_PBEsol's_shift_eV": {"initial_state": 0.91, "final_state": -0.37}, "change_eV": {"HSE06": 0.57, "r²SCAN": 0.5, "PBEsol": 0.47}, "parts_of_PBEsol's_change_eV": {"initial_state": 0.88, "final_state": -0.41}, "size_check_eV": 0.0}, {"atom": "Al274", "which": "2.0 Å from the defect's centre", "place": "3.5 Å into the Al₀.₂₅Ga₀.₇₅N from interface 2", "bonds_angstrom": {"N290": 1.853, "N262": 1.857, "N270": 1.857}, "bond_angles_degrees": [112, 112, 115], "iao_charge": 0.99, "Al 2p shift, eV": {"HSE06": 0.8, "r²SCAN": 0.71, "PBEsol": 0.7}, "parts_of_PBEsol's_shift_eV": {"initial_state": 1.04, "final_state": -0.34}, "change_eV": {"HSE06": 0.82, "r²SCAN": 0.73, "PBEsol": 0.72}, "parts_of_PBEsol's_change_eV": {"initial_state": 1.06, "final_state": -0.34}, "size_check_eV": 0.01}, {"atom": "N263", "which": "3.2 Å from the defect's centre", "place": "4.1 Å into the Al₀.₂₅Ga₀.₇₅N from interface 2", "bonds_angstrom": {"Al275": 1.913, "Ga285": 1.937, "Ga283": 1.957, "Ga247": 1.962}, "iao_charge": -0.9, "N 1s shift, eV": {"HSE06": 0.33, "r²SCAN": 0.32, "PBEsol": 0.28}, "parts_of_PBEsol's_shift_eV": {"initial_state": 0.25, "final_state": 0.03}, "change_eV": {"HSE06": 0.39, "r²SCAN": 0.37, "PBEsol": 0.35}, "parts_of_PBEsol's_change_eV": {"initial_state": 0.45, "final_state": -0.1}, "size_check_eV": 0.0}], "near_atoms_angstrom": {"Ga285": [-1.61, -0.97, 0.59], "Ga278": [1.61, -0.97, 0.59], "Ga250": [0.0, -0.05, -1.98], "Al274": [0.0, 1.94, 0.64], "N290": [0.0, 1.8, 2.49], "N262": [1.56, 2.7, -0.01], "N270": [-1.56, 2.7, -0.01], "N301": [-1.61, -0.93, 2.54], "N294": [1.61, -0.93, 2.54], "N226": [0.0, 1.78, -2.6], "N258": [3.16, -0.03, -0.07], "N257": [-3.16, -0.03, -0.07], "N230": [1.62, -0.94, -2.55], "N237": [-1.62, -0.94, -2.55], "Ga314": [0.0, -0.03, 3.17], "N272": [1.62, -2.82, -0.01], "N263": [-1.62, -2.82, -0.01]}, "PBEsol's initial-state changes of the near atoms' lines, with no hole, eV": {"Ga285 2p": 0.88, "Ga278 2p": 0.88, "Ga250 2p": 0.92, "Al274 2p": 1.06, "N290 1s": 0.52, "N262 1s": 0.48, "N270 1s": 0.48, "N301 1s": 0.51, "N294 1s": 0.51, "N226 1s": 0.55, "N258 1s": 0.49, "N257 1s": 0.49, "N230 1s": 0.48, "N237 1s": 0.48, "Ga314 2p": 0.37, "N272 1s": 0.45, "N263 1s": 0.45}}, {"charge": "0", "net_spin_moment_mu_B": 1, "hirshfeld_spins_in_dft's_HSE06": {"Ga250": 0.21, "Ga278": 0.12, "Ga285": 0.13}, "Fermi levels at which our DFT code's HSE06 has it lowest of the charges that stayed at the defect, in eV over the valence edge of GaN where that layer comes nearest, in a gap of 3.21 eV": [3.09, 3.21], "place": "4.1 Å into the Al₀.₂₅Ga₀.₇₅N from interface 2", "atoms_with_a_hole": [{"atom": "Ga278", "which": "1.9 Å from the defect's centre", "place": "3.5 Å into the Al₀.₂₅Ga₀.₇₅N from interface 2", "bonds_angstrom": {"N272": 1.958, "N294": 1.963, "N258": 2.004}, "bond_angles_degrees": [105, 106, 110], "iao_charge": 0.6, "Ga 2p shift, eV": {"HSE06": -0.23, "r²SCAN": -0.24, "PBEsol": -0.22}, "parts_of_PBEsol's_shift_eV": {"initial_state": 0.34, "final_state": -0.56}, "change_eV": {"HSE06": -0.29, "r²SCAN": -0.31, "PBEsol": -0.29}, "parts_of_PBEsol's_change_eV": {"initial_state": 0.31, "final_state": -0.6}, "size_check_eV": -0.02}, {"atom": "Al274", "which": "1.9 Å from the defect's centre", "place": "3.6 Å into the Al₀.₂₅Ga₀.₇₅N from interface 2", "bonds_angstrom": {"N262": 1.876, "N270": 1.876, "N290": 1.904}, "bond_angles_degrees": [108, 108, 114], "iao_charge": 0.92, "Al 2p shift, eV": {"HSE06": 0.0, "r²SCAN": -0.03, "PBEsol": 0.03}, "parts_of_PBEsol's_shift_eV": {"initial_state": 0.63, "final_state": -0.6}, "change_eV": {"HSE06": 0.02, "r²SCAN": -0.01, "PBEsol": 0.04}, "parts_of_PBEsol's_change_eV": {"initial_state": 0.64, "final_state": -0.6}, "size_check_eV": 0.0}, {"atom": "N263", "which": "3.3 Å from the defect's centre", "place": "4.1 Å into the Al₀.₂₅Ga₀.₇₅N from interface 2", "bonds_angstrom": {"Al275": 1.893, "Ga283": 1.951, "Ga247": 1.956, "Ga285": 1.959}, "iao_charge": -0.9, "N 1s shift, eV": {"HSE06": -0.25, "r²SCAN": -0.24, "PBEsol": -0.24}, "parts_of_PBEsol's_shift_eV": {"initial_state": -0.2, "final_state": -0.04}, "change_eV": {"HSE06": -0.19, "r²SCAN": -0.18, "PBEsol": -0.17}, "parts_of_PBEsol's_change_eV": {"initial_state": 0.0, "final_state": -0.17}, "size_check_eV": -0.02}], "near_atoms_angstrom": {"Ga250": [0.0, 0.08, -1.9], "Ga278": [1.48, -1.01, 0.64], "Ga285": [-1.48, -1.01, 0.64], "Al274": [0.0, 1.84, 0.53], "N290": [0.0, 1.76, 2.43], "N257": [-3.11, -0.07, -0.05], "N258": [3.11, -0.07, -0.05], "N270": [-1.57, 2.71, -0.02], "N262": [1.57, 2.71, -0.02], "N237": [-1.59, -0.92, -2.54], "N230": [1.6, -0.92, -2.54], "Ga314": [0.0, -0.06, 3.17], "N294": [1.63, -0.96, 2.6], "N301": [-1.63, -0.96, 2.6], "N272": [1.62, -2.85, -0.01], "N263": [-1.63, -2.85, -0.01], "N226": [0.0, 1.88, -2.7]}, "PBEsol's initial-state changes of the near atoms' lines, with no hole, eV": {"Ga250 2p": 0.15, "Ga278 2p": 0.31, "Ga285 2p": 0.29, "Al274 2p": 0.64, "N290 1s": 0.25, "N257 1s": 0.15, "N258 1s": 0.15, "N270 1s": 0.1, "N262 1s": 0.09, "N237 1s": 0.03, "N230 1s": 0.02, "Ga314 2p": 0.02, "N294 1s": 0.0, "N301 1s": -0.01, "N272 1s": 0.01, "N263 1s": 0.0, "N226 1s": -0.14}}], "agreement_of_the_functionals_on_the_changes": {"margin": 0.1, "all methods": {"on_each_atom's_sign": {"agree": 7, "disagree": 0, "too_close_to_tell": 1}, "on_each_pair's_order": {"agree": 27, "disagree": 0, "too_close_to_tell": 1}}, "r²SCAN against HSE06": {"on_each_atom's_sign": {"agree": 7, "disagree": 0, "too_close_to_tell": 1}, "on_each_pair's_order": {"agree": 27, "disagree": 0, "too_close_to_tell": 1}, "mean_difference": -0.055, "mean_absolute_difference_as_percent_of_the_mean_size": 8.4, "mean_absolute_difference_in_changes_between_atoms_as_percent_of_their_mean_size": 6.6}, "PBEsol against HSE06": {"on_each_atom's_sign": {"agree": 7, "disagree": 0, "too_close_to_tell": 1}, "on_each_pair's_order": {"agree": 27, "disagree": 0, "too_close_to_tell": 1}, "mean_difference": -0.075, "mean_absolute_difference_as_percent_of_the_mean_size": 12.5, "mean_absolute_difference_in_changes_between_atoms_as_percent_of_their_mean_size": 12.2}}, "median minutes for one hole on 32 CPUs, with each functional starting from the last one's orbitals": {"PBEsol": 10.3, "r²SCAN": 9.1, "HSE06": 115.6}, "run_times": ["single points of the ground state in VASP, in PBEsol, then r²SCAN, then HSE06, 4 runs (319 to 320 atoms): 9,010 to 18,779 s each on 32 vCPUs (AMD EPYC).", "single points with a core hole in VASP, in PBEsol, then r²SCAN, then HSE06, 17 runs (319 to 320 atoms): 4,858 to 17,103 s each on 32 vCPUs (AMD EPYC, Intel Xeon).", "single points with a core hole in VASP, in PBEsol, then r²SCAN (319 atoms): 3,580 s on 32 vCPUs (AMD EPYC).", "single points with a core hole and no empty bands in VASP, from PBEsol's ground state, in PBEsol, then r²SCAN (319 atoms): 1,850 s on 32 vCPUs (AMD EPYC)."]}